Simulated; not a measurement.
{"title": "On fluorinated monoclinic ZrO₂(-111), with 18.0 F per nm², one Zr atom takes 3 OiPr in exchange for the surface's halide", "sort": "ligand exchange", "process": "A model of a step in thermal atomic layer etching. Materials and reagents are varied systematically, so this pair needn't be a known or workable etch.", "surface": "fluorinated monoclinic ZrO₂(-111), with 18.0 F per nm². The reacting atom is one of the top Zr atoms, chosen for its bonds to F. As prepared it has 5 F and 3 O as neighbours, of which 1 F is terminal. But the starting surface here is a rebuilt form that a search found, 0.85 eV below the prepared one in r²SCAN+rVV10, in which the Zr atom has already come out onto the surface, 6.4 Å from its site, and has 6 F as neighbours. An O and an F have also traded sites 8 Å from that atom, which gives 0.2 eV of that gain.", "notation": "Each energy is that of its equation's right side less the left, so it's negative where energy is released. What isn't in square brackets is a gas. OiPr is isopropoxide.", "series": [{"series": "On fluorides and fluorinated surfaces, a metal atom takes 3 OiPr in exchange for the surface's halide", "what_changes": "the surface", "here": "fluorinated monoclinic ZrO₂(-111), with 18.0 F per nm²"}, {"series": "On fluorinated monoclinic ZrO₂(-111), with 18.0 F per nm², one Zr atom takes 3 of an anionic ligand in exchange for the surface's halide", "what_changes": "the ligand", "here": "OiPr"}, {"series": "On fluorinated monoclinic ZrO₂(-111), with 18.0 F per nm², one Zr atom takes one OiPr after another", "what_changes": "their number", "here": 3}], "method": {"slab": "The slab was cut from the bulk crystal, with 3 trilayers, of which the lowest is held. Some of the top layer's O were each exchanged for two F, at places that were sought with the learned potential PET-MAD and ranked in r²SCAN+rVV10. That layer is an oxyfluoride, with about a quarter of the F below the surface. Its back has the same ending, which is held too. For this record DFT relaxed all but the 48 held atoms of the slab's 132 (Zr₃₆O₄₈F₄₈), in a periodic cell of 11.97 by 12.18 Å at 114° (1.33 nm²) that is 30 Å high.", "dft": "Plane-wave PAW DFT in our DFT code, with a cutoff of 570 eV (around which the plane waves fade out), the Γ point alone, Gaussian smearing of 0.02 eV and a dipole correction. Each gas is one molecule in a box, at the same cutoff. Structures were converged on r²SCAN+rVV10's own forces, to 0.03 eV/Å unless a doubt says otherwise, by our optimiser, in which a learned potential only chooses the next point. Each energy is then a single point with a search for lower electronic states, magnetic ones included. The values in HSE06-D3(BJ), rev-vdW-DF2, RPBE and ωB97M-V are such single points on r²SCAN+rVV10's structures, and not those methods' own minima or saddles. RPBE has no dispersion term, so can put a state that dispersion binds, as it does a large adsorbed molecule, far too high.", "search": "Each changed surface was searched with the potential PET-MAD-S 1.6, learned from r²SCAN without spin, with D3(BJ) added, in 432 to 768 relaxations from random starts, short hot dynamics, ligands placed anew and hops of anions. Only forms in which every ligand is whole and bonded to the reacting atom, and no other metal atom has moved by over 1.6 Å, were counted. Those counts include a deeper search, from new starts and with more moves of anions, for the starting surface, the surface with 2 OiPr on its Zr atom and 2 F fewer, the surface with 3 OiPr on its Zr atom and 3 F fewer and the surface without its Zr atom and 4 F. The prepared surface stays the start unless DFT puts another form over 0.1 eV lower. For the surface with 2 OiPr on its Zr atom and 2 F fewer, DFT also relaxed a form that was found from another start, or on the matching slab of Hf. For the surface with 3 OiPr on its Zr atom and 3 F fewer, DFT also relaxed a form that was found from another start, or on the matching slab of Hf. A further search began from a form of the state before that DFT had relaxed. The vacancy was also searched without the limit on moves, which found nothing over 0.1 eV below the given form. More starts were then made from these states' forms and their relatives' (with other ligands, or more or fewer, on this slab or a like one), and most were first relaxed and ranked with a second learned potential. Such a start led DFT to the given form of [the starting surface], [the surface with 2 OiPr on its Zr atom and 2 F fewer], [the surface with 3 OiPr on its Zr atom and 3 F fewer] and [the surface without its Zr atom and 4 F]. This record's counts and times leave out that ranking, and the starts that weren't kept. Molecules' shapes and spins were searched with the learned potential OrbMol-v2. DFT relaxed the lowest one or few of each, and its own lowest is given. A lower form may exist."}, "known_errors": ["This sort missed our check against the temperatures at which chlorosilanes and TiCl₄ begin to etch fluoride powders, which tests only an order. Over 17 cases, the energy of an atom's whole removal from one flat face in r²SCAN+rVV10 put 28 of 38 like pairs (74%) in the measured order, where the mark was 75% and chance gives 50%. Those cases rest on seven slabs, and no other ligand or sort of surface was tested.", "A search with twice the effort and another seed led DFT to a form of one of the changed surfaces over 0.1 eV lower in 11 of 46 repeated cases (by up to 1.33 eV). Those repeats were made without any deeper search. On halides, slabs with 1.5 to 2.1 times the atoms changed 12 cases' energies by 0.076 eV on average (2.1% of their mean size), and by at most 0.22. VASP, on the same structures and where it found the same total moments, changed 26 cases' energies by 0.035 eV on average (1.3% of their mean size), and by at most 0.18. A finer k-mesh changed 24 cases' energies by 0.007 eV on average (0.2% of their mean size), and by at most 0.08.", "With two or more ligands on the atom, one search alone can miss a far lower form. ", "Molecules and crystals passed our check of the changes between like cases, against measured or tabulated enthalpies, which include the vibrations that these energies lack. r²SCAN+rVV10's mean errors, with their shares of the enthalpies' mean size, were 0.17 eV (5%) for 19 sublimations of halides, 0.10 eV (9%) for 13 gaseous dimers and adducts, 0.31 eV (33%) for 9 gas reactions that each exchange two to four F for Cl (half of it from InF₃ alone) and 0.33 eV (35%) for 4 reactions that form gaseous acetylacetonates. In the first two groups its values mostly lie above the enthalpies. On r²SCAN+rVV10's structures the four shares were 4, 8, 50 and 52% in HSE06-D3(BJ); 11, 10, 39 and 46% in rev-vdW-DF2; 43, 42, 41 and 53% in RPBE; 4, 5, 35 and 24% in ωB97M-V.", "Energies are electronic ones, extrapolated to no smearing, with no zero-point, thermal or entropy terms and no spin–orbit coupling. They hold for this slab and coverage, and the slab's size wasn't varied for this case.", "These are differences between minima. No barrier was calculated, nor any decomposition of the ligands, and each gas is the one written molecule, though some would condense or form larger ones."], "doubts": ["Some of these results are doubtful; see the notes after them."], "values": [{"quantity": "energy to take up the last ligand from its acid", "definition": "[the surface with 2 OiPr on its Zr atom and 2 F fewer] + iPrOH → [the surface with 3 OiPr on its Zr atom and 3 F fewer] + HF", "eV": {"r²SCAN+rVV10": 0.1, "HSE06-D3(BJ)": 0.01, "rev-vdW-DF2": 0.08, "ωB97M-V": 0.05}}, {"quantity": "energy for the atom to leave with its ligands", "definition": "[the surface with 3 OiPr on its Zr atom and 3 F fewer] → [the surface without its Zr atom and 4 F] + ZrF(OiPr)₃", "eV": {"r²SCAN+rVV10": 4.12, "HSE06-D3(BJ)": 3.9, "rev-vdW-DF2": 3.21, "RPBE": -0.3, "ωB97M-V": 4.34}, "agreement": "The 4 methods with dispersion agree on the sign, and span 1.13 eV, or 27% of r²SCAN+rVV10's value. RPBE, without dispersion, has the opposite sign to r²SCAN+rVV10."}, {"quantity": "energy for the atom to leave as its plain halide", "definition": "[the starting surface] → [the surface without its Zr atom and 4 F] + ZrF₄", "eV": {"r²SCAN+rVV10": 2.66, "HSE06-D3(BJ)": 2.46, "rev-vdW-DF2": 2.09, "RPBE": 0.89, "ωB97M-V": 2.71}, "agreement": "The 4 methods with dispersion agree on the sign, and span 0.62 eV, or 23% of r²SCAN+rVV10's value. RPBE, without dispersion, has the same sign as r²SCAN+rVV10."}, {"quantity": "energy of the whole removal from this site", "definition": "[the starting surface] + 3 iPrOH → [the surface without its Zr atom and 4 F] + ZrF(OiPr)₃ + 3 HF", "eV": {"r²SCAN+rVV10": 3.92, "HSE06-D3(BJ)": 3.52, "rev-vdW-DF2": 3.27, "RPBE": 2.46, "ωB97M-V": 3.87}, "agreement": "The 4 methods with dispersion agree on the sign, and span 0.65 eV, or 17% of r²SCAN+rVV10's value. RPBE, without dispersion, has the same sign as r²SCAN+rVV10."}], "notes": ["With 2 OiPr, 1 of the surface's own O has changed site. That state's energy includes this, on which the methods can differ much.", "With 2 OiPr, the Zr atom has moved 6.6 Å from its place in the rebuilt surface.", "With 3 OiPr, 1 of the surface's own O has changed site. That state's energy includes this, on which the methods can differ much.", "With 3 OiPr, the Zr atom has moved 6.6 Å from its place in the rebuilt surface."], "states": {"about": "All of these are r²SCAN+rVV10's, unless a key names another method. An atom's number is its place in the cell, and a bonded neighbour is any atom within about 1.3 times the sum of the covalent radii. A slab's gap and edges are those of the whole thin slab at its k-points, surface states and underside included, so they aren't the material's own. Where a molecule has no bound empty level, its LUMO is a state of its box. The dipole is the whole cell's, and is positive where its positive end is on top. Numbers differ from state to state. Positions are those of the reacting atom, its ligands and their bonded neighbours, or of the atoms around a vacancy, with the vacuum along +z.", "each": [{"state": "the starting surface", "formula": "Zr₃₆O₄₈F₄₈", "other_starts_relaxed_by_dft_lie_higher_by_eV": [0.19, 0.33, 0.33, 0.37, 0.37, 0.43, 0.43, 0.85], "bonded_neighbours_Å": {"Zr112": "F128 1.89, F131 1.89, F95 1.90, F124 2.22, F130 2.22, F127 2.24"}, "bonds_that_tie_it_to_the_surface_Å": {"Zr112": [2.22, 2.22, 2.24]}, "bader_charges_e": {"Zr112": 2.82}, "gap_eV": {"r²SCAN+rVV10": 4.6, "HSE06-D3(BJ)": 5.74}, "band_edges_from_the_vacuum_eV": {"r²SCAN+rVV10": {"highest_filled": -9.79, "lowest_empty": -5.18}, "HSE06-D3(BJ)": {"highest_filled": -10.65, "lowest_empty": -4.91}}, "dipole_e_Å": -0.2, "positions_Å": "F95 0.27 -3.77 18.82; Zr112 -0.48 -2.16 18.16; F124 -1.20 -0.70 16.65; F127 0.88 -2.41 16.40; F128 -1.99 -1.82 19.26; F130 -1.85 -3.40 16.92; F131 0.73 -0.84 18.77"}, {"state": "the surface with 2 OiPr on its Zr atom and 2 F fewer", "formula": "Zr₃₆C₆H₁₄O₅₀F₄₆", "other_starts_relaxed_by_dft_lie_higher_by_eV": [0.41, 0.73, 0.8, 0.82, 1.04, 1.34, 1.4, 1.5, 1.55, 1.57], "bonded_neighbours_Å": {"Zr111": "F130 1.90, F126 2.05, F120 2.18, O131 2.03, O142 2.05, O108 2.31"}, "bonds_that_tie_it_to_the_surface_Å": {"Zr111": [2.05, 2.18, 2.31]}, "ligands'_bonds_to_metal_atoms_Å": ["OiPr: O131–Zr111 2.03, O131–Zr113 2.23", "OiPr: O142–Zr103 2.21, O142–Zr111 2.05"], "rise_from_its_starting_place_Å": -0.85, "bader_charges_e": {"Zr111": 2.74, "O131": -1.2, "O142": -1.21, "sum over the ligands": -1.14}, "gap_eV": {"r²SCAN+rVV10": 4.39, "HSE06-D3(BJ)": 5.48}, "dipole_e_Å": 0.92}, {"state": "the surface with 3 OiPr on its Zr atom and 3 F fewer", "formula": "Zr₃₆C₉H₂₁O₅₁F₄₅", "other_starts_relaxed_by_dft_lie_higher_by_eV": [0.4, 0.46, 0.55, 0.79, 0.82, 0.83, 1.58, 1.89, 2.01, 2.09, 2.18], "bonded_neighbours_Å": {"Zr111": "O152 1.89, O130 2.05, O141 2.08, O108 2.30, F126 2.08, F120 2.20"}, "bonds_that_tie_it_to_the_surface_Å": {"Zr111": [2.08, 2.2, 2.3]}, "ligands'_bonds_to_metal_atoms_Å": ["OiPr: O130–Zr111 2.05, O130–Zr113 2.22", "OiPr: O141–Zr103 2.21, O141–Zr111 2.08", "OiPr: O152–Zr111 1.89"], "rise_from_its_starting_place_Å": -0.86, "bader_charges_e": {"Zr111": 2.68, "O130": -1.21, "O141": -1.22, "O152": -1.19, "sum over the ligands": -1.73}, "gap_eV": {"r²SCAN+rVV10": 4.35, "HSE06-D3(BJ)": 5.44}, "band_edges_from_the_vacuum_eV": {"r²SCAN+rVV10": {"highest_filled": -7.34, "lowest_empty": -2.99}, "HSE06-D3(BJ)": {"highest_filled": -8.17, "lowest_empty": -2.73}}, "dipole_e_Å": 1.39, "positions_Å": "Zr103 -7.40 3.43 14.70; O108 -6.23 1.52 15.05; Zr111 -5.79 1.70 17.30; Zr113 -7.65 -0.23 15.05; F120 -4.31 3.04 16.37; F126 -4.25 0.66 16.37; O130 -7.23 0.23 17.18; C131 -7.68 -0.85 18.07; C132 -6.50 -1.47 18.80; C133 -8.73 -0.30 19.00; H134 -8.13 -1.61 17.43; H135 -6.05 -0.75 19.48; H136 -6.85 -2.32 19.38; H137 -5.75 -1.83 18.10; H138 -9.53 0.19 18.44; H139 -9.16 -1.11 19.59; H140 -8.29 0.42 19.69; O141 -6.99 3.34 16.87; C142 -7.50 4.27 17.90; C143 -6.35 4.86 18.68; C144 -8.50 3.52 18.76; H145 -8.02 5.06 17.35; H146 -5.84 4.09 19.27; H147 -5.63 5.34 18.01; H148 -6.73 5.62 19.36; H149 -8.00 2.74 19.34; H150 -8.97 4.21 19.46; H151 -9.28 3.08 18.14; O152 -5.13 1.63 19.07; C153 -4.17 1.35 20.10; C154 -3.01 0.58 19.49; C155 -3.75 2.65 20.74; H156 -4.69 0.72 20.84; H157 -2.29 0.32 20.27; H158 -2.50 1.19 18.74; H159 -3.35 -0.34 19.01; H160 -3.27 3.30 20.01; H161 -3.04 2.46 21.55; H162 -4.61 3.18 21.16"}, {"state": "iPrOH", "formula": "C₃H₈O", "bonded_neighbours_Å": {"H1": "O2 0.96"}, "bader_charges_e": {"H1": 0.55, "O2": -1.11}}, {"state": "HF", "formula": "HF", "bonded_neighbours_Å": {"H1": "F2 0.92"}, "bader_charges_e": {"H1": 0.72, "F2": -0.72}}, {"state": "the surface without its Zr atom and 4 F", "formula": "Zr₃₅O₄₈F₄₄", "other_starts_relaxed_by_dft_lie_higher_by_eV": [0.06, 0.09, 0.1, 0.12, 0.15, 1.17, 1.21, 1.3, 1.33, 1.37], "bonded_neighbours_Å": {"F123": "Zr105 1.89", "F126": "Zr111 1.89", "F121": "Zr102 1.89", "Zr105": "F123 1.89, F99 2.23, O92 2.12, O109 2.15, O89 2.19, O86 2.23, O79 2.25", "F124": "Zr106 1.90", "Zr112": "F127 1.88, F117 2.12, F100 2.24, F114 2.41, O85 2.06, O109 2.15, O89 2.16", "Zr106": "F124 1.90, F119 2.19, O88 2.11, O108 2.13, O85 2.16, O91 2.25, O80 2.30"}, "gap_eV": {"r²SCAN+rVV10": 4.55, "HSE06-D3(BJ)": 5.69}, "dipole_e_Å": 0.01, "positions_Å": "Zr105 8.45 9.46 14.56; Zr106 14.61 13.20 14.60; Zr112 11.37 10.92 15.24; F121 5.50 10.90 16.69; F123 8.24 9.57 16.44; F124 14.81 12.93 16.47; F126 4.81 7.33 17.01"}, {"state": "ZrF(OiPr)₃", "formula": "ZrC₉H₂₁O₃F", "bonded_neighbours_Å": {"Zr1": "O14 1.93, O3 1.93, O25 1.93, F2 1.93"}, "bader_charges_e": {"Zr1": 2.64, "F2": -0.73, "O3": -1.25, "O14": -1.25, "O25": -1.25}, "homo_lumo_gap_eV": {"r²SCAN+rVV10": 6.2, "HSE06-D3(BJ)": 6.74}, "positions_Å": "Zr1 11.32 11.13 8.12; F2 12.28 11.30 6.44; O3 11.30 9.28 8.65; C4 11.08 8.02 9.26; C5 11.17 8.16 10.77; C6 9.74 7.47 8.81; H7 11.88 7.35 8.92; H8 11.06 7.19 11.26; H9 10.38 8.83 11.13; H10 12.14 8.59 11.06; H11 8.94 8.13 9.15; H12 9.57 6.48 9.24; H13 9.70 7.39 7.73; O14 12.20 12.18 9.47; C15 12.66 12.83 10.63; C16 13.00 11.81 11.70; C17 11.61 13.83 11.10; H18 13.57 13.38 10.35; H19 12.10 11.25 11.98; H20 13.74 11.10 11.32; H21 13.41 12.29 12.58; H22 10.70 13.30 11.38; H23 11.97 14.38 11.97; H24 11.37 14.53 10.31; O25 9.51 11.75 7.89; C26 8.17 12.14 8.03; C27 7.33 10.94 8.43; C28 8.06 13.27 9.03; H29 7.83 12.50 7.05; H30 6.27 11.20 8.49; H31 7.65 10.57 9.41; H32 7.44 10.13 7.70; H33 8.39 12.93 10.02; H34 7.03 13.63 9.12; H35 8.69 14.11 8.74"}, {"state": "ZrF₄", "formula": "ZrF₄", "bonded_neighbours_Å": {"Zr1": "F5 1.90, F3 1.90, F2 1.90, F4 1.90"}, "bader_charges_e": {"Zr1": 2.75, "F5": -0.69}}]}, "notes_on_the_results": {"doubts": ["In the surface with 2 OiPr on its Zr atom and 2 F fewer, 3 atoms that lay over 6 Å from the site have moved by over 0.9 Å, so its energy includes a wider rearrangement, and may depend on the cell.", "In the surface with 3 OiPr on its Zr atom and 3 F fewer, 3 atoms that lay over 6 Å from the site have moved by over 0.9 Å, so its energy includes a wider rearrangement, and may depend on the cell."]}, "run_times": ["r²SCAN+rVV10 relaxation in our DFT code, with the learned potential PET-MAD choosing the steps, 62 runs (127 to 162 atoms): 41 to 539 s each on 16 vCPUs (AMD EPYC, AMD EPYC 9755, Intel Xeon).", "r²SCAN+rVV10 single point in our DFT code, with a search for lower electronic states, 62 runs (127 to 162 atoms): 79 to 363 s each on 16 vCPUs (AMD EPYC, AMD EPYC 9755, Intel Xeon, Intel Xeon 6975P-C, Intel Xeon Platinum 8259CL, Intel Xeon Platinum 8488C).", "search for low forms with the learned potential PET-MAD and D3(BJ), 15 runs (127 to 162 atoms): 950 to 5,930 s each on 16 vCPUs (AMD EPYC, Intel Xeon).", "search for low forms with the learned potential PET-MAD and D3(BJ), 2 runs (132 atoms): 2,909 to 4,368 s each on 32 vCPUs (AMD EPYC, Intel Xeon).", "rev-vdW-DF2 single point in our DFT code, with a search for lower electronic states, 5 runs (127 to 162 atoms): 92 to 168 s each on 16 vCPUs (AMD EPYC 9755).", "RPBE single point in our DFT code, with a search for lower electronic states, 5 runs (127 to 162 atoms): 79 to 153 s each on 16 vCPUs (AMD EPYC 9755).", "HSE06-D3(BJ) single point in our DFT code, with a search for lower electronic states, 5 runs (127 to 162 atoms): 18 to 30 s each on one H100.", "ωB97M-V single point in our DFT code, with a search for lower electronic states, 5 runs (127 to 162 atoms): 46 to 83 s each on one H100.", "search for a molecule's low forms with the learned potential OrbMol-v2, 4 runs (2 to 35 atoms): 13 to 147 s each on 8 vCPUs (AMD EPYC, Intel Xeon).", "r²SCAN+rVV10 relaxation of a molecule in our DFT code, with the learned potential OrbMol-v2 choosing the steps, 4 runs (2 to 35 atoms): 12 to 147 s each on 16 vCPUs (AMD EPYC, Intel Xeon).", "r²SCAN+rVV10 single point of a molecule in our DFT code, with a search for lower electronic states, 3 runs (2 to 12 atoms): 32 to 44 s each on 8 vCPUs (AMD EPYC).", "rev-vdW-DF2 single point of a molecule in our DFT code, with a search for lower electronic states, 3 runs (2 to 12 atoms): 18 to 24 s each on 8 vCPUs (AMD EPYC).", "RPBE single point of a molecule in our DFT code, with a search for lower electronic states, 3 runs (2 to 12 atoms): 9 to 14 s each on 8 vCPUs (AMD EPYC).", "HSE06-D3(BJ) single point of a molecule in our DFT code, with a search for lower electronic states, 2 runs (2 to 12 atoms): 19 to 32 s each on 8 vCPUs (AMD EPYC).", "a run of our DFT code that needed more memory (12 atoms): 41 s on 8 vCPUs (AMD EPYC).", "ωB97M-V single point of a molecule in our DFT code, with a search for lower electronic states, 2 runs (5 to 12 atoms): 14 to 16 s each on one H200.", "ωB97M-V single point of a molecule in our DFT code, with a search for lower electronic states (2 atoms): 66 s on 8 vCPUs (AMD EPYC).", "r²SCAN+rVV10 single point of a molecule in our DFT code, with a search for lower electronic states (35 atoms): 149 s on 16 vCPUs (Intel Xeon 6975P-C).", "rev-vdW-DF2 single point of a molecule in our DFT code, with a search for lower electronic states (35 atoms): 56 s on 16 vCPUs (AMD EPYC).", "RPBE single point of a molecule in our DFT code, with a search for lower electronic states (35 atoms): 29 s on 16 vCPUs (AMD EPYC).", "HSE06-D3(BJ) single point of a molecule in our DFT code, with a search for lower electronic states (35 atoms): 125 s on 16 vCPUs (AMD EPYC).", "a run of our DFT code that needed more memory (35 atoms): 664 s on 16 vCPUs (Intel Xeon).", "ωB97M-V single point of a molecule in our DFT code, with a search for lower electronic states (35 atoms): 36 s on one H100.", "HSE06-D3(BJ) single point of a molecule in our DFT code, with a search for lower electronic states (5 atoms): 12 s on one H200."]}